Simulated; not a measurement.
{"property": "adsorption energy", "adsorbate": "NMe3", "adsorbate_name": "trimethylamine", "adsorbate_formula": "C3H9N", "surface": "bare Cu₂O(111)", "series": ["Adsorption of ammonia and the methylamines on bare Cu₂O(111), changing the number of methyl groups", "Adsorption of NMe3 on bare oxides, changing the oxide"], "definition": "The energy of the slab with one adsorbate, less those of the relaxed clean slab and the free adsorbate, so that a negative one means binding. It has no zero-point, thermal or spin–orbit term.", "method": "Plane-wave PAW DFT, with a dipole correction and Gaussian smearing of 0.01 eV, extrapolated to none. r²SCAN+rVV10 relaxed the slabs at a cutoff of 570 eV with the Γ point. rev-vdW-DF2, RPBE-D3, HSE06-D3 and ωB97M-V are self-consistent single points on those structures, at 510 eV (570 for ωB97M-V). D3 is the dftd3 library's, with zero damping for RPBE and Becke–Johnson damping for HSE06. The free adsorbate is in a box, at Γ, relaxed from a conformer that the learned potential OrbMol chose. The DFT code's cutoffs are the middle of a smooth edge, and its single points have its search for lower electronic states. The slab's runs have no spin, and that with the adsorbate was tested for a magnetic state.", "slab": "The slab was cut from the bulk crystal, with 4 trilayers, of which the lowest 2 are held. Its back is bare and relaxed. Its cell has 32 O and 64 Cu, and one adsorbate on one side, which is 0.81 per nm².", "search": "The learned potential PET-MAD with D3 and another learned potential proposed poses from 240 starts and 48 further moves. DFT took a few steps in 6 trials, and went on to relax 1. The search was for the whole molecule, and didn't look for its reactions, whose products may lie much lower. Starts were put in contact, so a barrier may lie between the gas and a structure here.", "known_errors": "Against 25 measured energies of small molecules on bare MgO, TiO₂ and ZnO, r²SCAN+rVV10 passed our check. It missed them by 0.12 eV on average (20% of their mean), always binding too strongly, and changes between like cases by 0.08 eV (23%). The other methods' errors in the energies were 9% in rev-vdW-DF2, 17% in RPBE-D3, 24% in HSE06-D3 and 19% in ωB97M-V. In 76 adsorptions of molecules on silicon and, less often, its oxide and nitride, mostly weak ones, the mean differences from our values corrected to CCSD(T) were 8% (0.05 eV) for r²SCAN+rVV10, 10% for rev-vdW-DF2, 12% for ωB97M-V, 15% for RPBE-D3 and 17% for HSE06-D3. In 70 random cases, two searches that were at least as thorough as this one differed by over 0.05 eV in five (by up to 1.2 eV, or about 50%), and in a sixth only one of them found a minimum with the molecule whole. So a lower structure is missed in a few per cent or more. In 25 cases, 1.3 to 2 times the area moved the energy by 0.02 eV on average (1%), and 0.19 at most. In 27 cases on nine crystalline faces, a slab half as thick again moved it by 0.01 eV on average (1%) and 0.08 at most, but on rutile TiO₂(110) the thickness moved it by up to 0.3 eV (12%).", "notes": ["This is the stoichiometric face, whose singly bonded Cu have sunk sideways, 1.6 Å from their sites, and move easily. A face without them may be more stable, and wasn't tried.", "Relaxed again without the adsorbate, the slab ended 0.11 eV below its first form in r²SCAN+rVV10, and the energies count from that lower one. The search was then made again on the lowered slab, and its counts are of that second one."], "adsorption_energy_eV": {"r²SCAN+rVV10": -1.86, "rev-vdW-DF2": -1.65, "RPBE-D3": -1.91, "HSE06-D3": -1.91, "ωB97M-V": -2.0}, "agreement": "The 5 functionals agree on the sign. They span 0.35 eV, or 19% of r²SCAN+rVV10's value.", "log10_of_the_desorption_rate_per_s": {"about": "Only an estimate, which takes the binding energy for the barrier. Its prefactor of 1e16 per second is assumed, and could be off by two or three powers of ten. Each 0.1 eV of error in the energy is about another, and r²SCAN+rVV10 mostly binds too strongly, so the true rate is probably higher, and may lie outside the range. A reaction may come first.", "150 °C": {"r²SCAN+rVV10": -6, "range_over_the_functionals": [-8, -4]}, "300 °C": {"r²SCAN+rVV10": 0, "range_over_the_functionals": [-2, 1]}}, "in_r²SCAN+rVV10": {"geometry": {"about": "A bond here is a distance within 0.4 Å of the sum of two covalent radii, or 0.3 Å with H.", "binding": "Its N is bonded to 1 Cu of the surface.", "bonds_to_the_surface": {"adsorbate N (which had bonds to 3 C) to surface Cu (which had bonds to 1 O)": {"ang": [1.95], "bond_index_ICOBI": [0.35]}}, "height_of_its_lowest_N_over_the_outermost_O_ang": 1.54, "its_most_changed_bonds_free_and_adsorbed_ang": {"C–N": [[1.449, 1.481], [1.449, 1.481], [1.45, 1.482]]}, "angles_free_and_adsorbed_deg": {"at its bonded N": [[110.8, 110.8, 110.8], [108.2, 108.3, 108.5]]}, "largest_move_in_the_slab_but_for_H_ang": {"Cu": 1.21}, "shortest_distance_to_its_periodic_images_ang": 7.9}, "parts_of_the_energy_eV": {"straining_the_slab": 0.56, "straining_the_adsorbate": 0.07, "joining_the_two_in_those_shapes": -2.49}, "rVV10's_term_within_the_whole_eV": -0.38, "bader_charges_e": {"net_on_the_adsorbate's_atoms": 0.13, "at_its_closest_bonds_before_and_after": {"adsorbate N (which had bonds to 3 C)": [-1.03, -1.03], "surface Cu (which had bonds to 1 O)": [0.33, 0.54]}}, "dipole_of_the_free_adsorbate_debye": 0.49, "shift_of_the_vacuum_level_on_adsorption_eV": -0.93, "structure": {"about": "In Å, from the slab's nearest atom, with z along the outward normal.", "cell_ang": [[11.965, 0.0, 0.0], [-5.982, 10.362, 0.0], [0.0, 0.0, 30.0]], "adsorbate": ["C 0.33 -1.47 2.43", "N 0.04 -0.10 1.95", "C -1.26 0.33 2.51", "C 1.10 0.81 2.46", "H -0.44 -2.15 2.06", "H 1.31 -1.78 2.06", "H 0.33 -1.48 3.52", "H -1.47 1.35 2.19", "H -1.22 0.29 3.60", "H -2.04 -0.34 2.15", "H 2.07 0.49 2.07", "H 1.12 0.75 3.56", "H 0.88 1.83 2.15"], "nearest_atoms_of_the_slab": ["Cu 0.00 0.00 0.00", "O -0.21 3.16 0.42", "Cu 1.77 -2.19 -0.40", "Cu -1.50 -2.59 -0.26", "Cu -1.69 2.35 -0.20", "O -3.07 -2.04 0.46", "O 3.25 -1.39 0.29", "Cu 3.20 0.29 -0.36", "Cu 1.36 2.70 -0.37", "Cu -3.24 -0.39 -0.28", "O 0.22 -3.17 -0.62", "O 3.10 2.12 -0.62", "O -3.22 1.42 -0.65", "Cu 0.21 -4.96 -0.18", "O -0.11 0.17 -1.85"]}}, "orbital_levels_from_the_vacuum_eV": {"about": "A thin slab's edges differ from a thick crystal's, and may be those of either face. An empty level within 1.2 eV of the vacuum is left out.", "r²SCAN+rVV10": {"free_adsorbate": {"highest_filled": -5.11}, "clean_slab_on_the_mesh": {"highest_filled": -5.04, "lowest_empty": -4.18}, "with_the_adsorbate_on_the_mesh": {"highest_filled": -4.11, "lowest_empty": -3.21, "shares_of_those_on_the_adsorbate": [0.0, 0.01]}}, "HSE06": {"free_adsorbate": {"highest_filled": -5.85}, "clean_slab_on_the_mesh": {"highest_filled": -5.63, "lowest_empty": -3.61}, "with_the_adsorbate_on_the_mesh": {"highest_filled": -4.76, "lowest_empty": -2.69, "shares_of_those_on_the_adsorbate": [0.0, 0.01]}}}, "runs_below": "They are those on the slab with its adsorbate, and any that ran out of memory. The references' had like inputs, and are left out with their warnings. The first steps were stopped after six on purpose, which the DFT code can call a failure.", "run_times": ["relaxations with a learned potential, and not DFT, 2 runs (109 atoms): 32 to 33 s each on one shared H100.", "search for poses with the learned potential PET-MAD-S 1.6.0 and D3, 2 runs (109 atoms): 1,133 to 1,291 s each on 16 vCPUs (AMD EPYC).", "r²SCAN+rVV10 first steps from several poses in the DFT code, 4 runs (109 atoms): 336 to 1,906 s each on 8 vCPUs (AMD EPYC, Intel Xeon).", "r²SCAN+rVV10 relaxation, 3 runs (109 atoms): 71 to 195 s each on 8 vCPUs (Intel Xeon).", "r²SCAN+rVV10 single point, 2 runs (109 atoms): 337 to 392 s each on 8 vCPUs (AMD EPYC).", "run in the DFT code that needed more memory, 2 runs: 513 to 3,172 s each on 8 vCPUs (Intel Xeon).", "r²SCAN+rVV10 single point (109 atoms): 262 s on 16 vCPUs (Intel Xeon).", "rev-vdW-DF2 and RPBE single points (109 atoms): 73 s on 8 vCPUs (Intel Xeon).", "HSE06 single point (109 atoms): 698 s on 8 vCPUs (AMD EPYC).", "ωB97M-V single point (109 atoms): 1,945 s on 16 vCPUs (Intel Xeon)."]}